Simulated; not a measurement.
{"formula": "Sr2Sb2O2Se3", "space_group": "C2/m", "property": "point defect", "of": {"defect": "Te on Sb's site"}, "method": {"name": "DD-RSH-CAM supercell at one k-point, with the atoms held where r²SCAN left them after a search in PBEsol, and corrected for its size", "program": "VASP 6.6.1, with our DFT code for the band gap and the permittivities, our DFT code for the step to the valence-band top, and pydefect 0.10.1 for the correction", "known_error": "Seventeen donors' levels were 0.19 eV from measured ones on average, but the six deeper than 0.1 eV were 0.4 off and the worst 1.7. Any check of this hybrid's levels against measurement, here or in the notes, used r²SCAN's step from the supercell's highest filled level to the valence-band top. None was repeated with the hybrid's own step, which is used here. That step is calculated in our DFT code, and is taken to be the same in VASP."}, "notes": ["Charges from +1 to −1 were calculated, in a supercell of 54 atoms whose images lie 10.1 Å apart. There, at one mean-value k-point, away from Γ, VASP relaxed ten defect structures with PBEsol, and then, with r²SCAN, the best at each charge that the defect held. A relaxation stops, often at its first step in the second functional, once it is predicted to gain under 4 meV more in the first or 8 meV in the second, and that gain is counted. One that runs out of steps may have up to 50 meV left. The size correction (after Kumagai and Oba) uses a static permittivity taken as 9 to over 200 by axis. In our DFT code's perturbation theory with r²SCAN a polar vibration is imaginary, at 20i cm⁻¹, so the crystal has no static permittivity of its own, and that vibration is taken as real and very soft.", "Only the nearest neighbours are listed, so longer bonds may be left out.", "In our tests on nine oxides of Zn, Cd or main-group metals, DD-RSH-CAM's gap was always wider than the measured one, by 0.7 eV on average. So this gap may be too wide, and levels may lie nearer one edge or both than is given.", "The remaining notes are on the crystal's structure and ground state.", "A measured crystal that otherwise matches it is reported with a distortion to a lower symmetry, which the calculated one lacks."], "caution": "Some of these results are doubtful; see the notes after them.", "values": {"host_band_gap_eV": 1.23, "stable_charges": [1, -1], "transition_levels": [{"charges": "+1/-1", "above_valence_band_eV": 0.39, "below_conduction_band_eV": 0.84}]}, "structure": {"cell": {"a": 13.393, "b": 4.036, "c": 9.559, "beta": 123.41}, "sites": [["Sr", "4i", 0.1022, 0, 0.3938], ["Sb", "4i", 0.3082, 0, 0.8553], ["O", "4i", 0.3137, 0, 0.6547], ["Se", "2a", 0, 0, 0], ["Se", "4i", 0.3686, 0, 0.2966]], "relaxed_in": "r²SCAN", "starting_structure": "a measured one from the Crystallography Open Database"}, "ground_state": {"method": "r²SCAN", "program": "our DFT code", "energy_above_hull_meV_per_atom": 0, "magnetic_order": "none"}, "notes_on_the_results": {"notes": ["By its imaginary polar vibration the perfect crystal would distort at 0 K, and these numbers are for the undistorted form.", "VASP then ran DD-RSH-CAM on three of the defect's structures and on the perfect cell, with the atoms held. Those are the states that were stable in r²SCAN or might become so, and the hybrid hasn't tested any other charge. The valence-band top is the perfect cell's highest level, moved by DD-RSH-CAM's own step from its k-point to the true top, and the gap of 1.2 eV is DD-RSH-CAM's by our DFT code. These values leave out spin–orbit coupling, which narrows the ground state's gap by 0.06 eV. The step from the perfect cell's highest filled level to the valence-band top is 0.41 eV, by two DD-RSH-CAM runs in our DFT code on r²SCAN's structures: the perfect supercell at its one k-point, and the crystal's own cell on a k-mesh. Having only one k-point shifts that level, usually downwards through the exact exchange, and counting the step from it cancels that error. DD-RSH-CAM's share of exact exchange falls from 100% at short range to 10% at long range, which is the inverse of the crystal's electronic permittivity, and is half way between at 0.4 Å.", "As the Fermi level rises through the gap, the defect's charge goes from +1 to −1. (+1/−1) lies 0.39 eV above the valence-band top and 0.84 eV below the conduction-band bottom. It takes more than one electron at once (negative U), and there the charge 0 lies 0.11 eV higher.", "Counting from the valence-band top, the study from r²SCAN's energies, in HSE06's gap of 1.2 eV, has (+1/−1) at 0.46 eV. That puts (+1/−1) 0.70 eV below HSE06's conduction-band bottom. That study's figures are by VASP.", "At a charge of +1, it has 1 O at 1.92 Å and 2 Se at 2.73 Å, where Sb had 1 O at 1.96 Å and 2 Se at 2.83 Å. At a charge of −1, it has 1 O at 1.99 Å and 2 Se at 2.79 Å, where Sb had 1 O at 1.96 Å and 3 Se at 2.83 to 2.94 Å (of which 1 Se is now 3.42 Å away).", "At a charge of +1, DD-RSH-CAM leaves a force of 0.8 eV/Å, net of any in the perfect cell, on an atom, so that state might gain up to some tenths of an eV by relaxing.", "Not every starting structure settled in the search for a distortion that traps a hole at a charge of −1, so a lower state at a charge of 0 may have been missed.", "The remaining notes are on the crystal's structure and ground state.", "The crystal's relaxation began in space group P2_1/c with 18 atoms in the primitive cell, and ended within 0.03 Å of the higher symmetry of space group C2/m.", "Without spin–orbit coupling, a narrow gap in r²SCAN of a compound of Sb, Te, Hg or Tl can be too wide as well as too narrow."]}, "run_times": {"this_property": ["Our DFT code, r²SCAN DFPT permittivity and Born charges with their ground state (9 atoms, 108 k-points, 375-point k-mesh for the density and further k-points of its own for the field's response): 4.2 min on 16 vCPUs (AMD EPYC).", "Our DFT code, RPA@r²SCAN dielectric matrix at one q-point with its ground state (9 atoms, 3 k-points, 900 empty bands, 150 eV screening cutoff): 20 s on 16 vCPUs (Intel Xeon).", "Our DFT code, DD-RSH-CAM single point (9 atoms, 81 k-points): 1.9 min on 16 vCPUs (Intel Xeon).", "Our DFT code, DD-RSH-CAM's screened stand-in single point with band energies (9 atoms, 81 k-points, bands at 6 k-points): 3.9 min on 16 vCPUs (Intel Xeon).", "Our DFT code, r²SCAN single point (9 atoms, 48 k-points): 10 s on 4 vCPUs (Intel Xeon).", "Our DFT code, HSE06 single point with band energies (9 atoms, 81 k-points, bands at 6 k-points): 98 s on 16 vCPUs (AMD EPYC).", "Our DFT code, r²SCAN single point with band energies (9 atoms, 108 k-points, bands at 4 k-points): 15 s on 4 vCPUs (Intel Xeon).", "Our DFT code, r²SCAN DFPT Γ-point phonons, permittivity and Born charges with their ground state (9 atoms, 108 k-points, 375-point k-mesh for the density and further k-points of its own for the field's response): 1.9 min on 16 vCPUs (AMD EPYC).", "Our DFT code, r²SCAN DFPT Γ-point phonons with their ground state (9 atoms, 432 k-points): 68 s on 16 vCPUs (AMD EPYC).", "pydefect, finite-size charge corrections, 11 runs: 2 to 5 s each on 4 vCPUs, summing to 40 s.", "Our DFT code, DD-RSH-CAM single point of the perfect supercell for the step to the valence-band top (54 atoms, 1 k-point): 48 s on 16 vCPUs (Intel Xeon).", "Our DFT code, DD-RSH-CAM single point with band edges for the step to the valence-band top (9 atoms, 112 k-points): 56 s on 16 vCPUs (Intel Xeon).", "Its runs, timed or not, include those on the perfect crystal, and the semilocal search for the defect's structures."]}}